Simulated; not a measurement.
{"material": "Mo(110) on WO₃(−101) (monoclinic tungsten trioxide structure)", "family": "metal films on ceramics with which they would react", "design": {"metal": "Mo(110)", "substrate": "WO3(-101)"}, "interface": "Mo(110) on WO₃(−101) (monoclinic tungsten trioxide structure)", "metal_structure": "bcc", "model": "A clean film on a clean face, at 0 K. It is strained to a common cell with at least six of its atoms to a layer, and never to a smaller one or a multiple of that, even where the two lattices match, so it usually meets the face at many different sites. The work of adhesion is the work to part them, or twice the metal's surface energy if that is less. The contact angle follows from it by the Young–Dupré equation.", "method": "r²SCAN+rVV10 with PAW at 450 eV, in the DFT code. The learned potential PET-MAD searched for the face's reconstruction and the film's placing, and DFT relaxed the lowest that it found, with the ceramic's lower half held and the film's outer layers rigid. There is no dipole correction. Each material's crystal and surface energy, and an insulator's band edges, were calculated once beforehand, and aren't among this design's timed runs.", "check_against_measurements": {"summary": "This method failed its check. On 45 pairs that would react, changes in the work of adhesion were 1.3 J/m² from those of liquid drops, mostly read at second hand, where 0.45 was allowed and predicting none gives 0.94. Under half of the large changes had the right sign. The drops' works were divided by 0.78, for temperature. A real drop lies on the products of its reaction, while this film lies on the unreacted crystal. The angle was not scored, and the height and any barrier are unchecked.", "properties": {}}, "warnings": ["A barrier below about 1 eV may be no barrier at all, since r²SCAN's Fermi level stops near its own conduction edge, which lies up to 0.8 eV below HSE06's.", "There is no Hubbard U, and no spin unless the metal is a magnet, so electrons that pass to the oxide's cations are poorly described."], "caution": "Some of these results are doubtful; see the notes after them.", "work_of_adhesion_J_per_m2": 1.42, "work_to_part_J_per_m2": 1.42, "work_to_part_before_sides_relax_J_per_m2": 2.75, "work_to_part_by_PET_MAD_J_per_m2": 1.16, "given_back_as_sides_relax_J_per_m2": {"film": 0.06, "ceramic": 1.27}, "contact_angle_degrees": 125, "metal_surface_energy_J_per_m2": 3.37, "ceramic_surface_energy_mean_of_both_faces_J_per_m2": 0.78, "first_layer_above_highest_ceramic_atom_angstrom": 1.54, "first_layer_to_nearest_ceramic_atom": {"Mo–W": {"least_angstrom": 3.67, "mean_angstrom": 4.26, "film_atoms": 9, "film_atoms_near_the_least": 5, "near_means_within_angstrom": 0.35}, "Mo–O": {"least_angstrom": 2.13, "mean_angstrom": 2.84, "film_atoms": 9, "film_atoms_near_the_least": 5, "near_means_within_angstrom": 0.35}}, "in_the_top_angstrom_of_a_cell_of_the_bare_face": "2 O", "area_angstrom2": 56.6, "film_principal_strains": [-0.0348, -0.0671], "angle_as_laid_between_film_shortest_in_plane_bond_and_face_shortest_repeat_degrees": 18.9, "k_mesh": [4, 3, 1], "electron_barrier_with_HSE06_edges_eV": -0.0, "ceramic_HSE06_gap_on_its_mesh_eV": 3.1, "barrier_range_over_the_middle_atoms_eV": 0.69, "barrier_definition": "The bulk's HSE06 conduction edge, lined up on the electrostatic potential at the slab's middle atoms, less the slab's r²SCAN+rVV10 Fermi level. The range is the span of those atoms' line-ups. That span is between single sites of a thin, relaxed slab, and isn't the mean's error. In 173 test designs the innermost atoms alone moved the mean by at most about 0.25 eV.", "bulk_HSE06_and_r2SCAN_edges_seconds_on_16_CPUs": 1172, "crystals": ["WO₃ is indexed in P21/c, with a = 7.277 Å, b = 7.432 Å, c = 10.402 Å, β = 132.9°, as DFT relaxed it. It started from the Crystallography Open Database's entry 2106382, which PET-MAD relaxed first."], "structure_relaxed_by_PET_MAD": {"cell_angstrom": [[0.0, 7.432, 0.0], [-7.619, 0.0, 0.0], [0.0, 0.0, 36.117]], "elements": ["W", "W", "O", "O", "O", "O", "O", "O", "O", "O", "O", "O", "O", "O", "W", "W", "W", "W", "O", "O", "O", "O", "O", "O", "O", "O", "O", "O", "O", "O", "W", "W", "W", "W", "O", "O", "O", "O", "O", "O", "O", "O", "O", "O", "O", "O", "W", "W", "W", "W", "O", "O", "O", "O", "O", "O", "O", "O", "O", "O", "O", "O", "W", "W", "Mo", "Mo", "Mo", "Mo", "Mo", "Mo", "Mo", "Mo", "Mo", "Mo", "Mo", "Mo", "Mo", "Mo", "Mo", "Mo", "Mo", "Mo", "Mo", "Mo", "Mo", "Mo", "Mo", "Mo", "Mo", "Mo", "Mo", "Mo", "Mo", "Mo", "Mo", "Mo", "Mo", "Mo", "Mo", "Mo"], "positions_angstrom": [[-3.199, 3.783, 7.18], [-3.421, 0.087, 7.182], [-3.081, 5.615, 7.352], [-3.549, 0.102, 5.5], [-3.116, 3.643, 5.501], [-3.531, 1.896, 7.521], [-4.948, 3.947, 8.006], [-5.064, 7.19, 8.013], [-1.636, 0.184, 7.977], [-1.534, 3.516, 8.002], [-1.716, 5.498, 9.701], [-7.039, 3.962, 9.605], [-7.199, 7.054, 9.626], [-5.478, 1.789, 9.605], [-1.616, 7.284, 9.821], [-5.035, 3.512, 9.832], [-5.47, 7.227, 9.907], [-1.115, 3.585, 9.886], [-4.997, 5.517, 10.19], [-3.28, 3.38, 10.058], [-3.351, 0.192, 10.033], [-1.067, 1.796, 10.076], [-1.172, 7.16, 11.707], [-1.157, 3.978, 11.703], [-5.533, 3.433, 11.713], [-5.512, 0.277, 11.705], [-5.001, 5.64, 13.18], [-3.254, 0.377, 13.228], [-3.35, 3.508, 13.229], [-1.046, 1.931, 13.272], [-5.446, 3.93, 13.497], [-1.131, 0.16, 13.502], [-1.663, 3.876, 13.569], [-4.968, 0.214, 13.574], [-1.73, 5.649, 13.834], [-7.062, 7.252, 13.887], [-7.155, 4.078, 13.885], [-5.391, 1.932, 13.901], [-4.828, 3.998, 15.426], [-4.859, 7.232, 15.451], [-1.693, 0.308, 15.436], [-1.639, 3.476, 15.453], [-1.387, 5.593, 17.117], [-7.022, 3.726, 16.983], [-7.103, 7.453, 16.983], [-5.134, 1.879, 17.192], [-1.567, 7.454, 17.2], [-4.945, 3.747, 17.195], [-5.331, 7.422, 17.215], [-1.175, 3.698, 17.217], [-5.202, 5.588, 17.565], [-3.207, 3.734, 17.627], [-3.302, 0.017, 17.641], [-1.299, 1.87, 17.608], [-0.951, 7.201, 19.23], [-0.819, 3.998, 19.234], [-5.56, 3.6, 19.25], [-5.688, 0.17, 19.26], [-6.864, 5.613, 20.614], [-7.299, 7.575, 22.202], [-6.752, 3.566, 22.194], [-7.346, 1.9, 20.348], [-6.988, 3.755, 20.267], [-7.16, 0.024, 20.263], [-4.446, 9.248, 23.861], [-3.603, 6.775, 23.828], [-2.8, 11.768, 23.823], [-7.0, 9.275, 23.579], [-6.092, 6.764, 23.794], [-5.338, 11.724, 23.706], [-1.965, 9.309, 23.858], [-8.69, 6.826, 23.716], [-7.936, 11.796, 23.799], [-3.63, 10.535, 26.073], [-2.757, 8.037, 26.07], [-1.929, 5.578, 26.084], [-6.166, 10.535, 26.029], [-5.326, 8.046, 26.036], [-4.458, 5.559, 26.075], [-8.682, 10.525, 26.036], [-7.84, 8.036, 26.029], [-7.002, 5.569, 26.03], [-4.464, 9.285, 28.394], [-3.617, 6.808, 28.394], [-2.771, 11.762, 28.394], [-7.004, 9.285, 28.394], [-6.157, 6.808, 28.394], [-5.31, 11.762, 28.394], [-1.924, 9.285, 28.394], [-8.697, 6.808, 28.394], [-7.85, 11.762, 28.394], [-3.617, 10.524, 30.617], [-2.771, 8.046, 30.617], [-1.924, 5.569, 30.617], [-6.157, 10.524, 30.617], [-5.31, 8.046, 30.617], [-4.464, 5.569, 30.617], [-8.697, 10.524, 30.617], [-7.85, 8.046, 30.617], [-7.004, 5.569, 30.617]]}, "structure_relaxed_by_DFT": {"cell_angstrom": [[0.0, 7.432, 0.0], [-7.619, 0.0, 0.0], [0.0, 0.0, 36.117]], "elements": ["W", "W", "O", "O", "O", "O", "O", "O", "O", "O", "O", "O", "O", "O", "W", "W", "W", "W", "O", "O", "O", "O", "O", "O", "O", "O", "O", "O", "O", "O", "W", "W", "W", "W", "O", "O", "O", "O", "O", "O", "O", "O", "O", "O", "O", "O", "W", "W", "W", "W", "O", "O", "O", "O", "O", "O", "O", "O", "O", "O", "O", "O", "W", "W", "Mo", "Mo", "Mo", "Mo", "Mo", "Mo", "Mo", "Mo", "Mo", "Mo", "Mo", "Mo", "Mo", "Mo", "Mo", "Mo", "Mo", "Mo", "Mo", "Mo", "Mo", "Mo", "Mo", "Mo", "Mo", "Mo", "Mo", "Mo", "Mo", "Mo", "Mo", "Mo", "Mo", "Mo", "Mo", "Mo"], "positions_angstrom": [[-3.199, 3.783, 7.18], [-3.421, 0.087, 7.182], [-3.081, 5.615, 7.352], [-3.549, 0.102, 5.5], [-3.116, 3.643, 5.501], [-3.531, 1.896, 7.521], [-4.948, 3.947, 8.006], [-5.064, 7.19, 8.013], [-1.636, 0.184, 7.977], [-1.534, 3.516, 8.002], [-1.716, 5.498, 9.701], [-7.039, 3.962, 9.605], [-7.199, 7.054, 9.626], [-5.478, 1.789, 9.605], [-1.616, 7.284, 9.821], [-5.035, 3.512, 9.832], [-5.47, 7.227, 9.907], [-1.115, 3.585, 9.886], [-4.997, 5.517, 10.19], [-3.28, 3.38, 10.058], [-3.351, 0.192, 10.033], [-1.067, 1.796, 10.076], [-1.172, 7.16, 11.707], [-1.157, 3.978, 11.703], [-5.533, 3.433, 11.713], [-5.512, 0.277, 11.705], [-5.001, 5.64, 13.18], [-3.254, 0.377, 13.228], [-3.35, 3.508, 13.229], [-1.046, 1.931, 13.272], [-5.446, 3.93, 13.497], [-1.131, 0.16, 13.502], [-1.663, 3.876, 13.569], [-4.968, 0.214, 13.574], [-1.732, 5.658, 13.796], [-7.059, 7.239, 13.868], [-7.161, 4.085, 13.865], [-5.407, 1.939, 13.875], [-4.833, 4.024, 15.388], [-4.838, 7.225, 15.407], [-1.693, 0.325, 15.398], [-1.666, 3.475, 15.41], [-1.466, 5.601, 17.018], [-7.036, 3.783, 16.942], [-7.107, 7.417, 16.943], [-5.15, 1.889, 17.048], [-1.595, 7.474, 17.197], [-4.935, 3.752, 17.184], [-5.345, 7.44, 17.189], [-1.177, 3.736, 17.196], [-5.153, 5.604, 17.496], [-3.211, 3.705, 17.65], [-3.32, 0.07, 17.662], [-1.288, 1.885, 17.518], [-0.94, 7.205, 19.149], [-0.851, 4.033, 19.176], [-5.6, 3.576, 19.165], [-5.684, 0.238, 19.2], [-6.835, 5.63, 20.51], [-7.282, 7.597, 22.152], [-6.728, 3.574, 22.137], [-7.406, 1.917, 20.293], [-7.017, 3.77, 20.208], [-7.152, 0.048, 20.203], [-4.441, 9.262, 23.768], [-3.575, 6.798, 23.706], [-2.796, 11.798, 23.703], [-6.994, 9.301, 23.542], [-6.077, 6.786, 23.714], [-5.321, 11.737, 23.635], [-1.936, 9.338, 23.776], [-8.669, 6.855, 23.637], [-7.912, 11.803, 23.712], [-3.614, 10.53, 25.992], [-2.769, 8.034, 25.991], [-1.932, 5.57, 26.0], [-6.148, 10.529, 25.968], [-5.324, 8.048, 25.96], [-4.454, 5.563, 26.001], [-8.676, 10.519, 25.957], [-7.852, 8.039, 25.968], [-7.001, 5.57, 25.937], [-4.462, 9.285, 28.308], [-3.615, 6.807, 28.308], [-2.768, 11.762, 28.308], [-7.001, 9.285, 28.308], [-6.155, 6.807, 28.308], [-5.308, 11.762, 28.308], [-1.922, 9.285, 28.308], [-8.695, 6.807, 28.308], [-7.848, 11.762, 28.308], [-3.615, 10.524, 30.531], [-2.768, 8.046, 30.531], [-1.922, 5.569, 30.531], [-6.155, 10.524, 30.531], [-5.308, 8.046, 30.531], [-4.462, 5.569, 30.531], [-8.695, 10.524, 30.531], [-7.848, 8.046, 30.531], [-7.001, 5.569, 30.531]]}, "notes_on_the_results": {"known_limit": "The work to part is the strained film's, while the metal's surface energy is the unstrained one. The contact angle, the cap on the work of adhesion and any interface energy therefore mix the two, and may be biased where the strain changes the film's area by over 5%, as it does in this cell. The size of that bias wasn't calculated. The size of a negative barrier is unsure. Such a value says only that this method finds no barrier, with r²SCAN+rVV10's Fermi level above even HSE06's bulk conduction edge. Electrons can then enter the ceramic and bend its bands over 1 to 3 nm, so the value depends on the depth at which it's read, which here is the middle of a thin slab. On TiO₂ and titanates, and less so on NaTaO₃ and WO₃, a negative value may come more from the line-up than from bending, as it depends on which atoms place the edge. Which atoms place the edge correctly wasn't established.", "warnings": ["The ceramic's top, from which the height is taken, is at its highest O, and 0.58 Å above the bare face's. Of the atoms in its outer 1 Å, 2 of 2 O have risen by 0.57 to 0.58 Å.", "By PET-MAD's energies of known phases, these two would react, by 0.03 eV an atom. This is their contact before any new phase has grown."]}, "run_times": ["search of a film's placings with PET-MAD (100 atoms): 103 s on 16 vCPUs (AMD EPYC).", "r²SCAN+rVV10 relaxation of a slab, 5 runs (36 to 100 atoms): 62 to 1,040 s each on 16 vCPUs (Intel Xeon).", "r²SCAN+rVV10 levels of a slab (100 atoms): 77 s on 16 vCPUs (Intel Xeon)."]}